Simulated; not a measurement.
{"formula": "FeCo14Ir", "space_group": "Amm2", "property": "orbital make-up of the electronic states", "method": {"name": "r²SCAN, with Löwdin's projections of the states", "program": "our DFT code", "known_error": "In our tests on 61 crystals, our DFT code and VASP agreed within 0.05 eV on a centre and 1 point on a share nine times in ten, but another choice of orbitals often changes a share by 10 to 60% of itself, and typically moves a centre by 0.1 eV, or by 0.3 for an early metal's d and 0.7 for a metal's p."}, "notes": ["Our DFT code projects the states on free atoms' orbitals, made orthogonal by Löwdin's method, and our own script averages over energy, so counts and shares are approximate.", "A shell's centre is the mean energy of the middle 80% of its filled states, over all its element's atoms, and its marks are the means around their 10% and 90% points. Its count includes its share of the bonds, so a formally empty shell has one too.", "Energies are from the Fermi level, and states are counted down to −12 eV. A shell may have gaps between its marks, so its centre is a mean and needn't be a level. Weight in a distant band can pull a mark far out, and the centre too.", "Densities of states are of both spins, and are converged to about 5%, except beside narrow peaks and in dips. Those at the Fermi level are averaged over about 0.1 eV, so beside a steep edge they take in its tail.", "The rest of the states lies in shells that aren't named, such as most elements' outer s, or in no orbital, as between the atoms. Most metals' empty p shells aren't projected on, so their neighbours' counts and shares take in part of that weight.", "These states are calculated without spin–orbit coupling, which would split Ir 5d.", "The remaining notes are on the crystal's structure and ground state.", "r²SCAN puts the magnetic metals Cr, Fe and Co too low in energy beside many of their compounds, so one that has been made can seem unstable, most of all where that element is among its competing phases.", "r²SCAN can give a metal moments that are too large, or that the real one lacks, and can choose the wrong order."], "values": {"filled_shells": {"Fe 3d": {"electrons_per_atom": 6.7, "centre_eV": -3.11, "lower_mark_eV": -5.4, "upper_mark_eV": -1.0}, "Co 3d": {"electrons_per_atom": 7.8, "centre_eV": -2.74, "lower_mark_eV": -4.9, "upper_mark_eV": -0.8}, "Ir 5d": {"electrons_per_atom": 8.1, "centre_eV": -3.74, "lower_mark_eV": -5.9, "upper_mark_eV": -0.9}}, "states_at_the_fermi_level_per_eV_per_atom": 0.66, "mean_states_per_eV_per_atom_in_ranges_from_the_fermi_level": {"−1.5 to 0 eV": 1.2, "−0.3 to 0 eV": 0.78, "0 to 0.3 eV": 0.61, "0 to 1.5 eV": 1.06}, "shares_at_the_fermi_level_percent": {"Co 3d": 77, "Ir 5d": 4, "Fe 3d": 4, "the rest": 15}, "states_at_the_fermi_level_per_eV_per_atom_of_its_element": {"Fe 3d": 0.37, "Co 3d": 0.57, "Ir 5d": 0.46}}, "structure": {"cell": {"a": 8.162, "b": 5.018, "c": 8.667}, "sites": [["Fe", "2a", 0, 0, 0], ["Co", "2b", 0.5, 0, 0.1646], ["Co", "2b", 0.5, 0, 0.6662], ["Co", "4c", 0.2518, 0, 0.8289], ["Co", "4c", 0.2498, 0, 0.3281], ["Co", "4d", 0, 0.2492, 0.25], ["Co", "4e", 0.5, 0.2492, 0.914], ["Co", "8f", 0.2591, 0.2507, 0.0823], ["Ir", "2a", 0, 0, 0.5008]], "relaxed_in": "r²SCAN", "starting_structure": "a calculated one from the Alexandria database"}, "ground_state": {"method": "r²SCAN", "program": "our DFT code", "energy_above_hull_meV_per_atom": 42, "magnetic_order": "ferromagnetic"}, "notes_on_the_results": {"notes": ["Within 1.5 eV of the Fermi level the density of states, per eV and atom and averaged over about 0.1 eV, is highest (1.92) at the lower end of that range. Within 1.5 eV of the Fermi level it is lowest (0.59) at +0.15 eV."]}, "run_times": {"this_property": ["Our DFT code, r²SCAN single point with density of states (16 atoms, 320 k-points, 1,800-point k-mesh for the density of states, spin-polarised): 6.1 min on 16 vCPUs (Intel Xeon)."]}}